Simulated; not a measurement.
{"material": "amorphous SiO₂/largely crystalline HfO₂ with an oxide layer of 75% Pa and 25% B", "family": "dipole layers between amorphous silica and largely crystalline hafnia", "design": {"dopant": "B", "codopant": "Pa", "share": 75}, "added_cations_1e14_per_cm2": {"B": 1.81, "Pa": 5.44}, "method": "Learned potentials made this structure. NEP89 quenched the two films, and PET-MAD relaxed them, and then, with every mass set to 25 u, melted the middle of the stack at 5000 K, held it at 3200 K for 4.5 ps, cooled it to 1400 K in 9 ps and then to 100 K, and relaxed it. r²SCAN at 500 eV (PAW, Γ point, dipole correction) then relaxed it for up to 12 steps, towards 0.12 eV/Å. Atoms tagged 0 stayed where the potentials put them, and those tagged 2 moved as one body. The undoped stacks' and crystalline oxides' values were calculated beforehand in the DFT code, with the same PAW files. A threshold shift is the vacuum step of a blank, which is the same stack with a layer of HfO₂, less this stack's.", "check_against_measurements": "This method missed its check: for six elements, differences between mean shifts were 0.32 V off, where 0.25 was allowed and predicting no change gives 0.44. That supports a large change's direction, and not its size. The other quantities are unchecked. No measured shift was compared for B. No measured shift was compared for Pa.", "limits": "There is no silicon channel, gate metal or fixed charge, and the layer was put at the interface by hand. The potentials have no explicit long-range electrostatics. PET-MAD's energies favour large dipoles more than r²SCAN's do, so it probably exaggerates differences between layers. The slab's free faces can set its gap. The melt's height is fixed by an assumed volume for each oxide, which the added thickness mostly repeats.", "note": "This is one small glass. Its step scatters from glass to glass by 0.6 to 1.2 V, depending on the layer, so only the mean of many is a prediction. A state's shares are as the DFT code divides it among the atoms, and another division would give other shares.", "zero_of_the_shifts": "The blank only adds HfO₂ to HfO₂, which should shift nothing, yet its vacuum step lies 0.26 ± 0.05 V from that of the stack with no layer, for an unknown cause. So the zero of these shifts is unsure by about that much, and those from the blank were mostly more negative than the measured ones. This layer's mean shift is negative from the blank and positive from the stack with no layer, so the calculation doesn't show which way it moves a threshold.", "threshold_shift_of_all_cells_V": {"mean": -0.244, "standard_error": 0.064, "cells": 126, "mean_from_the_stack_with_no_layer": 0.022}, "r2SCAN": {"vacuum_step_hafnia_less_silica_eV": -3.196, "slab_gap_eV": 1.585, "highest_filled_state_shares": {"Si": 0.04, "O": 0.95, "Hf": 0.0, "Pa": 0.0, "B": 0.0}, "lowest_empty_state_shares": {"Si": 0.0, "O": 0.1, "Hf": 0.01, "Pa": 0.89, "B": 0.0}, "threshold_shift_V": 1.054, "largest_force_left_eV_per_angstrom": 0.077, "dopants": {"B": {"effective_coordination_number": 2.93, "oxygen_bond_angstrom": 1.366, "share_of_its_oxygens_on_Si": 0.5, "share_of_its_oxygens_on_Hf": 0.5}, "Pa": {"effective_coordination_number": 5.2, "oxygen_bond_angstrom": 2.164, "share_of_its_oxygens_on_Si": 0.41, "share_of_its_oxygens_on_Hf": 0.44}}, "Si_O_Si_bridges": 41, "oxygens_on_one_Si": 15, "O_O_bonds": 0}, "structure_from_the_learned_potentials": {"cell_angstrom": [10.5, 10.5, 30.0], "elements": "Si Si O O O Si O Si Si O O Si O O Si O O O O O O Si O O Si Si Si Si O O O Si O O O O Si O Si O O O O O Si O O O Si O O Si O Si O O Si O O O Si O Si O O O O O Si O Si O Hf O Hf O O O O O O O O O Hf Hf Hf Hf O O O O O O O Hf Hf Hf O O O O O Hf Hf O O O O Hf O Hf O O O Hf O Hf Hf O Hf O O Hf O O O O Hf Hf Hf O Hf O O O O O Hf O Hf O O O O O O Pa O O O O O O O O Pa O O O O O Pa O Pa B O Pa Pa B", "tags": "11010011101110000100101101000010011000100000001101111100010111110011101111111111112121212122211211222122222122221212212212121221212111212111122211111111111111111111111111", "positions_angstrom": [[10.202, 4.616, 12.275], [5.704, 7.515, 9.754], [6.332, 1.3, 5.45], [0.432, 6.082, 12.11], [5.314, 8.679, 8.657], [4.929, 1.329, 6.303], [4.777, 2.343, 11.217], [7.753, 3.921, 10.799], [0.021, 9.635, 11.543], [9.841, 3.925, 7.177], [6.246, 4.432, 10.953], [3.139, 9.222, 16.164], [0.42, 3.262, 11.714], [1.359, 10.039, 5.696], [8.41, 9.022, 7.644], [3.289, 8.158, 5.876], [5.456, 6.79, 6.673], [8.775, 4.905, 11.581], [3.045, 9.826, 7.889], [9.927, 9.384, 7.215], [3.508, 4.632, 10.84], [8.284, 3.799, 7.638], [2.315, 1.678, 10.772], [0.556, 9.553, 13.073], [10.483, 0.13, 6.341], [7.488, 6.875, 17.42], [7.74, 1.018, 6.224], [6.879, 6.454, 7.367], [4.402, 2.863, 6.383], [0.426, 1.409, 7.212], [0.013, 0.644, 10.872], [3.821, 6.833, 6.656], [3.861, 0.31, 5.613], [1.781, 6.066, 9.928], [2.303, 5.538, 20.672], [8.003, 7.577, 7.039], [0.567, 2.962, 7.603], [3.082, 6.84, 8.134], [0.785, 2.124, 10.617], [7.867, 2.301, 7.21], [8.279, 9.181, 9.236], [9.19, 0.723, 5.47], [6.716, 6.516, 8.987], [3.444, 5.372, 6.029], [4.472, 10.071, 8.662], [1.948, 3.514, 7.028], [2.637, 10.349, 17.252], [4.212, 10.471, 10.205], [2.856, 9.693, 6.259], [0.965, 1.812, 15.938], [8.046, 2.486, 11.51], [3.36, 5.735, 9.47], [6.567, 8.152, 10.983], [7.528, 1.252, 12.424], [8.104, 3.951, 9.23], [0.556, 2.949, 9.221], [3.469, 4.04, 6.979], [8.973, 9.021, 11.735], [7.447, 10.14, 7.006], [9.511, 9.939, 15.872], [4.786, 3.96, 11.481], [3.636, 0.477, 12.729], [1.39, 7.018, 11.119], [3.093, 3.196, 15.01], [3.98, 4.497, 8.484], [5.157, 0.792, 7.837], [4.416, 6.772, 10.259], [7.069, 0.16, 11.287], [3.746, 1.124, 11.231], [7.414, 4.981, 6.942], [7.697, 9.277, 10.742], [5.921, 6.878, 17.836], [7.569, 6.571, 20.46], [1.94, 5.8, 14.693], [7.574, 1.539, 20.401], [7.545, 2.055, 15.882], [4.365, 10.199, 19.464], [7.662, 2.856, 18.783], [4.02, 4.965, 18.874], [3.305, 2.264, 18.735], [6.012, 5.328, 20.338], [9.231, 2.796, 20.833], [2.266, 9.648, 24.542], [9.258, 7.988, 20.927], [2.264, 2.963, 23.016], [2.175, 4.063, 19.236], [5.764, 8.212, 23.022], [9.154, 9.434, 19.384], [4.014, 6.809, 22.536], [2.1, 8.022, 16.24], [9.266, 9.644, 24.547], [7.514, 9.331, 22.729], [2.264, 1.587, 24.489], [7.945, 7.371, 16.012], [2.241, 2.744, 20.941], [4.016, 0.298, 24.114], [2.382, 9.15, 19.162], [9.428, 4.106, 18.937], [2.265, 6.838, 24.492], [0.514, 9.331, 22.726], [0.517, 6.81, 22.535], [7.917, 7.868, 18.742], [0.514, 4.081, 22.724], [5.764, 2.964, 23.016], [7.516, 0.297, 24.115], [2.262, 4.396, 24.543], [7.513, 6.811, 22.536], [0.588, 5.414, 18.804], [4.013, 1.56, 22.532], [7.515, 5.547, 24.115], [0.517, 1.559, 22.531], [9.265, 2.963, 23.016], [6.738, 9.748, 17.141], [5.766, 4.392, 24.545], [4.121, 0.95, 15.079], [4.014, 5.547, 24.117], [7.516, 1.559, 22.532], [5.732, 8.872, 18.738], [0.515, 5.547, 24.114], [9.265, 6.834, 24.489], [0.374, 1.447, 20.42], [4.015, 4.082, 22.728], [2.246, 8.032, 20.899], [9.265, 8.213, 23.02], [5.839, 7.91, 20.731], [4.018, 9.334, 22.725], [9.265, 1.583, 24.485], [9.251, 5.47, 20.516], [2.266, 8.214, 23.019], [3.838, 1.372, 20.408], [0.516, 0.298, 24.112], [5.692, 2.283, 20.736], [4.154, 6.435, 20.372], [0.482, 8.377, 19.029], [5.764, 9.641, 24.55], [0.518, 2.843, 19.005], [9.265, 4.394, 24.543], [2.215, 3.892, 17.188], [2.991, 1.92, 16.693], [3.839, 7.785, 18.912], [0.545, 6.73, 20.383], [5.766, 1.582, 24.484], [7.515, 4.082, 22.726], [5.762, 6.833, 24.491], [0.709, 8.447, 10.653], [7.182, 10.25, 19.606], [6.076, 4.669, 16.13], [9.311, 1.512, 16.401], [2.465, 7.499, 12.254], [7.969, 5.459, 18.146], [3.084, 9.517, 14.523], [9.9, 0.589, 18.491], [9.323, 0.212, 20.915], [9.733, 3.706, 16.851], [4.706, 8.954, 16.543], [1.991, 0.226, 20.326], [5.374, 3.032, 14.745], [6.342, 9.466, 14.79], [10.147, 4.277, 13.867], [4.88, 4.209, 13.103], [8.549, 0.545, 13.491], [9.832, 7.447, 14.284], [5.874, 4.19, 18.076], [6.32, 1.774, 13.366], [8.442, 8.962, 14.393], [5.961, 9.441, 16.076], [4.996, 2.513, 16.927], [1.032, 4.102, 15.464], [1.423, 7.729, 14.071], [3.653, 0.204, 14.04]]}, "structure_after_r2SCAN": {"cell_angstrom": [10.5, 10.5, 30.0], "elements": "Si Si O O O Si O Si Si O O Si O O Si O O O O O O Si O O Si Si Si Si O O O Si O O O O Si O Si O O O O O Si O O O Si O O Si O Si O O Si O O O Si O Si O O O O O Si O Si O Hf O Hf O O O O O O O O O Hf Hf Hf Hf O O O O O O O Hf Hf Hf O O O O O Hf Hf O O O O Hf O Hf O O O Hf O Hf Hf O Hf O O Hf O O O O Hf Hf Hf O Hf O O O O O Hf O Hf O O O O O O Pa O O O O O O O O Pa O O O O O Pa O Pa B O Pa Pa B", "tags": "11010011101110000100101101000010011000100000001101111100010111110011101111111111112121212122211211222122222122221212212212121221212111212111122211111111111111111111111111", "positions_angstrom": [[10.168, 4.744, 12.222], [5.696, 7.514, 9.744], [6.332, 1.3, 5.45], [0.383, 6.228, 12.092], [5.314, 8.679, 8.657], [4.929, 1.329, 6.303], [4.776, 2.404, 11.1], [7.718, 4.009, 10.772], [-0.035, 9.725, 11.478], [9.841, 3.925, 7.177], [6.215, 4.525, 10.931], [3.093, 9.473, 16.167], [0.378, 3.378, 11.686], [1.359, 10.039, 5.696], [8.41, 9.022, 7.644], [3.289, 8.158, 5.876], [5.456, 6.79, 6.673], [8.729, 5.013, 11.551], [3.045, 9.826, 7.889], [9.927, 9.384, 7.215], [3.453, 4.665, 10.842], [8.284, 3.799, 7.638], [2.266, 1.716, 10.867], [0.548, 9.672, 12.996], [10.483, 0.13, 6.341], [7.408, 7.202, 17.409], [7.74, 1.018, 6.224], [6.879, 6.454, 7.367], [4.402, 2.863, 6.383], [0.426, 1.409, 7.212], [-0.07, 0.738, 10.851], [3.821, 6.833, 6.656], [3.861, 0.31, 5.613], [1.75, 6.11, 9.915], [2.168, 5.894, 20.628], [8.003, 7.577, 7.039], [0.567, 2.962, 7.603], [3.082, 6.84, 8.134], [0.754, 2.191, 10.628], [7.867, 2.301, 7.21], [8.279, 9.181, 9.236], [9.19, 0.723, 5.47], [6.716, 6.516, 8.987], [3.444, 5.372, 6.029], [4.472, 10.071, 8.662], [1.948, 3.514, 7.028], [2.556, 10.616, 17.218], [4.176, 10.501, 10.199], [2.856, 9.693, 6.259], [0.869, 2.137, 15.907], [8.006, 2.586, 11.508], [3.342, 5.754, 9.454], [6.536, 8.192, 10.977], [7.436, 1.338, 12.348], [8.104, 3.951, 9.23], [0.556, 2.949, 9.221], [3.469, 4.04, 6.979], [8.922, 9.104, 11.746], [7.447, 10.14, 7.006], [9.334, 10.315, 15.88], [4.76, 4.007, 11.427], [3.717, 0.623, 12.725], [1.33, 7.115, 11.041], [3.038, 3.415, 14.996], [3.98, 4.497, 8.484], [5.157, 0.792, 7.837], [4.408, 6.774, 10.26], [7.029, 0.229, 11.213], [3.741, 1.191, 11.19], [7.414, 4.981, 6.942], [7.654, 9.319, 10.713], [5.829, 7.167, 17.791], [7.434, 6.916, 20.454], [1.958, 6.009, 14.591], [7.432, 1.888, 20.362], [7.447, 2.43, 15.696], [4.243, 10.54, 19.445], [7.527, 3.19, 18.74], [3.91, 5.288, 18.865], [3.163, 2.573, 18.718], [5.898, 5.668, 20.296], [9.092, 3.146, 20.806], [2.126, 10.002, 24.514], [9.116, 8.34, 20.906], [2.123, 3.318, 22.989], [2.052, 4.404, 19.188], [5.623, 8.567, 22.995], [9.018, 9.779, 19.378], [3.874, 7.164, 22.509], [2.124, 8.224, 16.209], [9.125, 9.999, 24.519], [7.373, 9.686, 22.702], [2.123, 1.942, 24.461], [7.92, 7.696, 16.02], [2.122, 3.102, 20.914], [3.876, 0.653, 24.086], [2.256, 9.488, 19.153], [9.3, 4.431, 18.918], [2.124, 7.193, 24.464], [0.374, 9.686, 22.699], [0.377, 7.165, 22.508], [7.805, 8.19, 18.725], [0.374, 4.436, 22.696], [5.624, 3.319, 22.989], [7.375, 0.652, 24.087], [2.121, 4.751, 24.516], [7.372, 7.166, 22.508], [0.45, 5.745, 18.782], [3.873, 1.915, 22.505], [7.374, 5.902, 24.088], [0.376, 1.914, 22.503], [9.124, 3.318, 22.989], [6.668, 10.105, 17.155], [5.625, 4.747, 24.518], [4.146, 1.212, 15.071], [3.873, 5.902, 24.09], [7.375, 1.914, 22.504], [5.606, 9.228, 18.721], [0.375, 5.902, 24.087], [9.124, 7.189, 24.462], [0.243, 1.787, 20.402], [3.874, 4.436, 22.701], [2.12, 8.378, 20.875], [9.124, 8.568, 22.993], [5.707, 8.251, 20.7], [3.877, 9.689, 22.698], [9.124, 1.938, 24.458], [9.113, 5.823, 20.483], [2.125, 8.569, 22.992], [3.707, 1.714, 20.385], [0.375, 0.653, 24.085], [5.56, 2.619, 20.716], [4.025, 6.771, 20.341], [0.354, 8.717, 19.012], [5.623, 9.996, 24.523], [0.397, 3.188, 19.005], [9.125, 4.749, 24.516], [2.129, 4.18, 17.155], [2.921, 2.211, 16.687], [3.721, 8.122, 18.886], [0.41, 7.069, 20.347], [5.625, 1.936, 24.456], [7.375, 4.436, 22.699], [5.621, 7.188, 24.464], [0.623, 8.532, 10.577], [7.048, 10.575, 19.613], [5.997, 4.942, 16.055], [9.202, 1.853, 16.446], [2.423, 7.645, 12.153], [7.871, 5.766, 18.08], [3.016, 9.81, 14.543], [9.767, 0.942, 18.502], [9.187, 0.558, 20.906], [9.629, 3.925, 16.842], [4.669, 9.276, 16.533], [1.861, 0.573, 20.296], [5.428, 3.17, 14.723], [6.379, 9.639, 14.803], [10.106, 4.438, 13.83], [4.863, 4.228, 13.067], [8.472, 0.644, 13.41], [9.985, 7.755, 14.482], [5.755, 4.589, 17.994], [6.232, 1.873, 13.293], [8.487, 9.179, 14.365], [5.949, 9.729, 16.07], [4.901, 2.881, 16.946], [1.053, 4.341, 15.363], [1.518, 7.941, 13.989], [3.67, 0.444, 14.039]]}, "run_times": ["melt and quench of 2 cells with the learned potential PET-MAD, 64 runs (170 atoms): 2,174 to 5,826 s each on 4 vCPUs (AMD EPYC, Intel Xeon).", "r²SCAN relaxation, 128 runs (170 atoms): 224 to 2,794 s each on 16 vCPUs (AMD EPYC, Intel Xeon).", "HSE06 single point, 4 runs (170 atoms): 547 to 1,471 s each on 16 vCPUs (AMD EPYC, Intel Xeon)."]}